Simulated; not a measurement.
{"formula": "SrV2O6", "space_group": "Pnma", "property": "vacancy", "of": {"defect": "V vacancy", "site": ["V", "4c", 0.2427, 0.25, 0.4065], "charge": 0}, "method": {"name": "r²SCAN supercell, relaxed in a fixed cell", "program": "dft", "known_error": "In 25 pure metals the vacancy's energy was 0.3 eV from the measured one on average and up to 1.1 eV off, and five vacancies other than O's in compounds with a gap were 0.2 to 1.1 eV too low; no alloy or metallic compound was checked, and of magnetic compounds only two oxides, whose O vacancies were 0.3 and 0.9 eV too high."}, "notes": ["It is in a supercell of 108 atoms that repeats every 10.4 Å.", "In the compound the chemical potential of V is at most its element's, and wherever it is lower, the vacancy costs less by as much.", "Only the neutral defect was calculated, though in a crystal with a gap a charged one may cost less.", "An element's sites are numbered in the order in which the structure lists them.", "The remaining notes are on the crystal's structure and ground state.", "In our tests on thirteen oxides of pentavalent V, the gap in r²SCAN was from 13% narrower than the measured one to 30% wider, and more often wider."], "values": {"formation_energy_with_its_atom_put_in_its_element_eV": 11.01, "the_same_with_no_atom_moved_eV": 16.46, "element_as": "bcc V (space group Im-3m)", "change_of_net_moment_muB": 1.0}, "structure": {"cell": {"a": 9.688, "b": 3.645, "c": 12.72}, "sites": [["Sr", "4c", 0.1338, 0.25, 0.1175], ["V", "4c", 0.0025, 0.25, 0.6327], ["V", "4c", 0.2427, 0.25, 0.4065], ["O", "4c", 0.0336, 0.25, 0.4036], ["O", "4c", 0.171, 0.25, 0.6082], ["O", "4c", 0.2818, 0.25, 0.284], ["O", "4c", 0.308, 0.25, 0.9306], ["O", "4c", 0.3927, 0.25, 0.4749], ["O", "4c", 0.4744, 0.25, 0.7399]], "relaxed_in": "r²SCAN", "starting_structure": "a measured one from the Crystallography Open Database"}, "ground_state": {"method": "r²SCAN", "program": "dft", "energy_above_hull_meV_per_atom": 0, "magnetic_order": "none"}, "notes_on_the_results": {"notes": ["Of the sites that DFT relaxed, the cheapest is V2.", "Relaxing moves the nearest atoms: 4 O by between 0.54 Å inwards and 0.12 Å outwards. That counts only the distance from the site, and the whole move is up to 1.51 Å. The distances that shorten by 0.4 Å or more, to under 3.6 Å, are 1 O–O from 2.65 to 1.27 Å, 1 O–O from 2.75 to 1.45 Å, 1 O–Sr from 4.69 to 3.32 Å, 1 O–V from 3.98 to 2.95 Å, 1 O–O from 2.72 to 2.25 Å, 1 O–O from 3.65 to 3.05 Å and 3 more, which may include new bonds.", "The crystal's gap in r²SCAN is 3.09 eV, and the vacancy leaves 1.0 empty states in it, about 1.8 eV above the valence band. Its filled levels lie up to about 0.3 eV above the valence band.", "A learned potential (PET-OMat) gave DFT its first guesses. It also pushed the atoms around this vacancy to look for other minima, and the lowest that it reached in that way led DFT to a higher form. DFT also started from the undistorted crystal, and that gave the form that counts. 12 further starting structures for DFT had a new bond or two between the vacancy's anions. Those gave no clearly lower form. Also relaxed: V2 from a pushed guess, 0.07 eV higher (its largest move is O's 1.52 Å, its shortest new contact is O–O at 1.28 Å and its highest filled level lies about 0.3 eV above the valence band); V2 from its first guess, 0.26 eV higher (its largest move is O's 1.47 Å, its shortest new contact is O–O at 1.23 Å and its highest filled level lies about 0.3 eV above the valence band); V1 from its first guess, 0.35 eV higher (its largest move is O's 1.51 Å, its shortest new contact is O–O at 1.24 Å and its highest filled level lies about 0.3 eV above the valence band); V2 from a starting structure with bonded anions, 0.73 eV higher; V1 from a starting structure with bonded anions, 1.72 eV higher; V2 from a starting structure with bonded anions, 1.96 eV higher; V1 from a starting structure with bonded anions, 2.25 eV higher; V2 from a starting structure with bonded anions, 3.92 eV higher; V1 from a starting structure with bonded anions, 4.34 eV higher."]}, "run_times": {"this_property": ["The learned potential PET-OMat, relaxations of a supercell with a vacancy (107 atoms, 2 defect positions): 4.7 min on 16 vCPUs (AMD EPYC).", "r²SCAN relaxation in a fixed cell, 35 runs (6 k-points): from 55 s (108 atoms, 7 steps) to 9.4 min (107 atoms, spin-polarised, 22 steps) on 16 vCPUs (AMD EPYC), summing to 1.7 h.", "r²SCAN single point, 39 runs: from 19 s (36 atoms, 54 k-points) to 9.5 min (107 atoms, 6 k-points, spin-polarised) on 16 vCPUs (AMD EPYC), summing to 64 min.", "r²SCAN single point (36 atoms, 18 k-points): 12 s on 4 vCPUs (AMD EPYC).", "Together these used 45 vCPU-hours.", "Its runs, timed or not, include those on the perfect crystal, but not any shared ones behind its element's energy."]}}